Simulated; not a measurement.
{"formula": "ZrTiCu", "space_group": "I4mm", "property": "electric field gradients and quadrupole couplings", "method": {"name": "r²SCAN", "program": "dft", "known_error": "In our tests on 74 crystals, 83 quadrupole couplings of various elements lay typically 10% from the measured ones, and within 25% four times in five, though small ones can be far off."}, "notes": ["The gradients are for atoms at rest. Vzz is the tensor's principal value of largest size. A coupling is the size of eQVzz/h, for the isotope's tabulated quadrupole moment Q (Stone, IAEA, INDC(NDS)-0833, 2021)."], "caution": "Some of these results are doubtful; see the notes after them.", "structure": {"cell": {"a": 3.075, "c": 10.921}, "sites": [["Zr", "2a", 0, 0, 0], ["Ti", "2a", 0, 0, 0.3135], ["Cu", "2a", 0, 0, 0.6794]], "relaxed_in": "r²SCAN", "starting_structure": "a calculated one from the Materials Project"}, "values": {"sites": {"Zr": {"Vzz_1e21_V_per_m2": -4.42, "asymmetry": 0.0, "isotope": "91Zr", "quadrupole_coupling_size_MHz": 18.8, "highest_NQR_line_MHz": 5.64}, "Ti": {"Vzz_1e21_V_per_m2": 0.27, "asymmetry": 0.0, "isotope": "49Ti", "quadrupole_coupling_size_MHz": 1.61, "highest_NQR_line_MHz": 0.344}, "Cu": {"Vzz_1e21_V_per_m2": -3.92, "asymmetry": 0.0, "Vzz_axis": "along c", "isotope": "63Cu", "quadrupole_coupling_size_MHz": 20.9, "highest_NQR_line_MHz": 10.4}}}, "ground_state": {"method": "r²SCAN", "program": "dft", "energy_above_hull_meV_per_atom": 16, "magnetic_order": "none"}, "notes_on_the_results": {"notes": ["By Löwdin's projections, Cu's d orbitals hold 9.66 electrons, and dxy + dx²−y² − (dxz + dyz)/2 − dz² is −0.01, with z along the axis of Vzz. These counts move charge from anions to cations, so they compare only between sites with like neighbours, and to about 0.03 electron. A positive imbalance makes Vzz more positive, but uneven p orbitals, which aren't counted, often outweigh it.", "At Zr and Ti, a coarser mesh of k-points may change the gradient by up to a quarter, or by 0.04 × 10²¹ V/m² where it is small.", "The remaining notes are on the crystal's structure and ground state.", "Another structure of this formula, one from OQMD in space group P4/nmm, lies 7 meV per atom below the crystal."]}, "run_times": {"this_property": ["r²SCAN single point with electric field gradients (3 atoms, 19,773 k-points): 20 s on 16 vCPUs (AMD EPYC).", "r²SCAN single point with electric field gradients (3 atoms, 8,000 k-points): 41 s on 4 vCPUs (Intel Xeon).", "r²SCAN single point (3 atoms, 4,096 k-points): 26 s on 4 vCPUs (Intel Xeon).", "Together these used 9.8 vCPU-minutes."]}}